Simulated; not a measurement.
{"series": "B on Te's site in different crystals", "what_changes": "the host, in order of its band gap", "about": "These values are gathered from the members' own records, and the series may have further members that aren't given here. A pair of members is compared in the methods that have both. The methods disagree on it if two put it in opposite orders, each by more than any stated margin, and it's otherwise too close to tell if one is within that margin. Signs are counted likewise. A percentage is null where the mean size is within the margin. Agreement between methods doesn't show that they're right.", "quantities": [{"quantity": "the donor level, at which it stops being positive, in eV below the conduction-band bottom", "methods_and_checks": ["Each member is one guest atom in a supercell at one k-point, corrected for the cell's size, and usually by a larger cell in r²SCAN, which in narrow gaps has four. With VASP its structures were searched for in PBEsol and relaxed in r²SCAN, with rVV10 where that is named. The hybrids HSE06 and DD-RSH-CAM, in our DFT code, start mainly from those and from each other's, and r²SCAN's levels are set against HSE06's band edges, so the three aren't independent. Spin–orbit coupling is left out. Where an element has several sites, members may be on different ones. A value that isn't settled is left out, and the members' own records have further doubts. On 104 measured levels r²SCAN was 14% of the gap off on average, which passed our mark. It missed on 3d metals on a site and in Ge. On 105 measured levels HSE06 was 13% of the gap off on average, which passed our mark. It missed on 3d metals on a site, on interstitials and in Ge. On 98 measured levels DD-RSH-CAM was 16% of the gap off on average, which passed our mark. It missed on 3d metals on a site, on interstitials, in Ge, on single acceptors, on interstitial hydrogen and on 3d metals. The tests of the method as it's run here weren't blind: the calculation, and our rules for which values count, were refined after results on those cases had been seen, though nothing was fitted to them. In earlier blind tests against measurement, all three passed our mark on hydrogen and missed it on single donors, and r²SCAN passed it on 3d metals and missed it on single acceptors. A level in the gap is never negative, so the tally of signs says nothing here."], "members": [{"member": "Sb2Te3 (R-3m)", "note": "None was found in HSE06 and DD-RSH-CAM. None is counted, though there may be one, in r²SCAN+rVV10."}, {"member": "Te (P3_121)", "note": "None is counted, though there may be one, in r²SCAN+rVV10. It isn't settled in HSE06 and DD-RSH-CAM."}, {"member": "BiSbTe3 (P2/m)", "note": "None is counted, though there may be one, in r²SCAN+rVV10. It isn't settled in HSE06 and DD-RSH-CAM."}, {"member": "GeTe (R3m)", "note": "None was found in each method."}, {"member": "Bi3SbTe6 (R-3m)", "note": "It is (+5/−3) in r²SCAN+rVV10. It is (+1/−3) in HSE06 and DD-RSH-CAM.", "r²SCAN+rVV10": 0.39, "HSE06": 0.31, "DD-RSH-CAM": 0.3}, {"member": "Bi2Te3 (R-3m)", "note": "It is (+4/−1) in r²SCAN+rVV10 and DD-RSH-CAM. It is (+5/−1) in HSE06.", "r²SCAN+rVV10": 0.48, "HSE06": 0.46, "DD-RSH-CAM": 0.42}, {"member": "MoTe2 (P6_3/mmc)", "note": "None was found in HSE06 and DD-RSH-CAM. None is counted, though there may be one, in r²SCAN+rVV10."}, {"member": "CdTe (F-43m)", "note": "It is (+3/0) in each method.", "r²SCAN+rVV10": 1.17, "HSE06": 1.01, "DD-RSH-CAM": 1.26}, {"member": "ZnTe (F-43m)", "r²SCAN+rVV10": 2.28, "HSE06": 2.31, "DD-RSH-CAM": 2.54}, {"member": "Mg3CdTe4 (P-43m)", "note": "It is (+2/0) in each method. It was also given starting structures that our other runs suggested, which other members may have lacked.", "r²SCAN+rVV10": 2.08, "HSE06": 1.93, "DD-RSH-CAM": 2.25}, {"member": "TeO2 (P4_12_12)", "note": "It is (+1/−1) in each method.", "r²SCAN": 3.32, "HSE06": 3.37, "DD-RSH-CAM": 3.76}], "agreement": {"margin": 0.05, "all methods": {"on_each_member's_sign": {"agree": 6, "disagree": 0}, "on_each_pair's_order": {"agree": 15, "disagree": 0}}, "DD-RSH-CAM against HSE06": {"on_each_member's_sign": {"agree": 6, "disagree": 0}, "on_each_pair's_order": {"agree": 15, "disagree": 0}, "mean_difference": 0.19, "mean_absolute_difference_as_percent_of_the_mean_size": 13.2, "mean_absolute_difference_in_changes_between_members_as_percent_of_their_mean_size": 14.5}, "r²SCAN+rVV10 against HSE06": {"on_each_member's_sign": {"agree": 5, "disagree": 0}, "on_each_pair's_order": {"agree": 10, "disagree": 0}, "mean_difference": 0.076, "mean_absolute_difference_as_percent_of_the_mean_size": 7.3, "mean_absolute_difference_in_changes_between_members_as_percent_of_their_mean_size": 9.3}}}, {"quantity": "the acceptor level, at which it turns negative, in eV above the valence-band top", "methods_and_checks": ["Each member is one guest atom in a supercell at one k-point, corrected for the cell's size, and usually by a larger cell in r²SCAN, which in narrow gaps has four. With VASP its structures were searched for in PBEsol and relaxed in r²SCAN, with rVV10 where that is named. The hybrids HSE06 and DD-RSH-CAM, in our DFT code, start mainly from those and from each other's, and r²SCAN's levels are set against HSE06's band edges, so the three aren't independent. Spin–orbit coupling is left out. Where an element has several sites, members may be on different ones. A value that isn't settled is left out, and the members' own records have further doubts. On 104 measured levels r²SCAN was 14% of the gap off on average, which passed our mark. It missed on 3d metals on a site and in Ge. On 105 measured levels HSE06 was 13% of the gap off on average, which passed our mark. It missed on 3d metals on a site, on interstitials and in Ge. On 98 measured levels DD-RSH-CAM was 16% of the gap off on average, which passed our mark. It missed on 3d metals on a site, on interstitials, in Ge, on single acceptors, on interstitial hydrogen and on 3d metals. The tests of the method as it's run here weren't blind: the calculation, and our rules for which values count, were refined after results on those cases had been seen, though nothing was fitted to them. In earlier blind tests against measurement, all three passed our mark on hydrogen and missed it on single donors, and r²SCAN passed it on 3d metals and missed it on single acceptors. A level in the gap is never negative, so the tally of signs says nothing here."], "members": [{"member": "Sb2Te3 (R-3m)", "note": "A hydrogen-like model gives it in each method.", "r²SCAN+rVV10": 0.0, "HSE06": 0.0, "DD-RSH-CAM": 0.0}, {"member": "Te (P3_121)", "note": "None is counted, though there may be one, in r²SCAN+rVV10. It isn't settled in HSE06 and DD-RSH-CAM."}, {"member": "BiSbTe3 (P2/m)", "note": "None is counted, though there may be one, in r²SCAN+rVV10. It isn't settled in HSE06 and DD-RSH-CAM."}, {"member": "GeTe (R3m)", "note": "A hydrogen-like model gives it in each method.", "r²SCAN+rVV10": 0.0, "HSE06": 0.0, "DD-RSH-CAM": 0.0}, {"member": "Bi3SbTe6 (R-3m)", "note": "It is (+5/−3) in r²SCAN+rVV10. It is (+1/−3) in HSE06 and DD-RSH-CAM.", "r²SCAN+rVV10": 0.31, "HSE06": 0.41, "DD-RSH-CAM": 0.26}, {"member": "Bi2Te3 (R-3m)", "note": "It is (+4/−1) in r²SCAN+rVV10 and DD-RSH-CAM. It is (+5/−1) in HSE06.", "r²SCAN+rVV10": 0.36, "HSE06": 0.41, "DD-RSH-CAM": 0.27}, {"member": "MoTe2 (P6_3/mmc)", "r²SCAN+rVV10": 0.42, "HSE06": 0.3, "DD-RSH-CAM": 0.32}, {"member": "CdTe (F-43m)", "r²SCAN+rVV10": 0.45, "HSE06": 0.6, "DD-RSH-CAM": 0.75}, {"member": "ZnTe (F-43m)", "r²SCAN+rVV10": 0.6, "HSE06": 0.66, "DD-RSH-CAM": 0.77}, {"member": "Mg3CdTe4 (P-43m)", "note": "It was also given starting structures that our other runs suggested, which other members may have lacked.", "r²SCAN+rVV10": 1.34, "HSE06": 1.33, "DD-RSH-CAM": 1.74}, {"member": "TeO2 (P4_12_12)", "note": "It is (+1/−1) in each method.", "r²SCAN": 0.84, "HSE06": 0.83, "DD-RSH-CAM": 1.21}], "agreement": {"margin": 0.05, "all methods": {"on_each_member's_sign": {"agree": 7, "disagree": 0, "too_close_to_tell": 2}, "on_each_pair's_order": {"agree": 30, "disagree": 2, "too_close_to_tell": 4}}, "DD-RSH-CAM against HSE06": {"on_each_member's_sign": {"agree": 7, "disagree": 0, "too_close_to_tell": 2}, "on_each_pair's_order": {"agree": 31, "disagree": 1, "too_close_to_tell": 4}, "mean_difference": 0.0867, "mean_absolute_difference_as_percent_of_the_mean_size": 30.0, "mean_absolute_difference_in_changes_between_members_as_percent_of_their_mean_size": 48.3}, "r²SCAN+rVV10 against HSE06": {"on_each_member's_sign": {"agree": 6, "disagree": 0, "too_close_to_tell": 2}, "on_each_pair's_order": {"agree": 23, "disagree": 2, "too_close_to_tell": 3}, "mean_difference": -0.0287, "mean_absolute_difference_as_percent_of_the_mean_size": 13.2, "mean_absolute_difference_in_changes_between_members_as_percent_of_their_mean_size": 19.8}}}, {"quantity": "formation energy from the elements at 0 K, with the Fermi level in mid-gap, in eV", "methods_and_checks": ["The guest comes from its element at 0 K, and any atom that it replaces returns to its own, so no compound limits their chemical potentials. The Fermi level is in the middle of HSE06's gap, and each method has its own lowest charge there. The elements have r²SCAN's structures and magnetic orders in each method, but for weak moments and moves worth under 0.05 eV, and any change that r²SCAN found in a larger supercell is added in each. Unless it's noted otherwise, the r²SCAN and rev-vdW-DF2 values are VASP's, shifted by our DFT code's difference from it on single points in r²SCAN. The HSE06 value comes from the same code and supercells as its levels, with no dispersion forces. The rev-vdW-DF2 value comes from single points in VASP on r²SCAN's structures and spins, at each charge within 0.5 eV of the lowest in r²SCAN. HSE06's and rev-vdW-DF2's formation energies haven't been checked against measurements."], "members": [{"member": "Sb2Te3 (R-3m)", "r²SCAN+rVV10": 2.66, "HSE06": 2.47, "rev-vdW-DF2": 2.76}, {"member": "Te (P3_121)", "r²SCAN+rVV10": 2.35, "rev-vdW-DF2": 2.46}, {"member": "BiSbTe3 (P2/m)", "r²SCAN+rVV10": 3.59, "rev-vdW-DF2": 3.5}, {"member": "GeTe (R3m)", "r²SCAN+rVV10": 2.21, "HSE06": 2.25, "rev-vdW-DF2": 2.03}, {"member": "Bi3SbTe6 (R-3m)", "note": "The charge in mid-gap is −3 in r²SCAN+rVV10, +5 in HSE06, −3 in rev-vdW-DF2.", "r²SCAN+rVV10": 4.14, "HSE06": 3.88, "rev-vdW-DF2": 3.94}, {"member": "Bi2Te3 (R-3m)", "r²SCAN+rVV10": 3.96, "HSE06": 3.77, "rev-vdW-DF2": 3.93}, {"member": "MoTe2 (P6_3/mmc)", "r²SCAN+rVV10": 2.46, "HSE06": 2.32, "rev-vdW-DF2": 2.43}, {"member": "CdTe (F-43m)", "r²SCAN+rVV10": 5.34, "HSE06": 5.63, "rev-vdW-DF2": 4.79}, {"member": "ZnTe (F-43m)", "r²SCAN+rVV10": 4.58, "HSE06": 4.85, "rev-vdW-DF2": 3.91}, {"member": "Mg3CdTe4 (P-43m)", "note": "It was also given starting structures that our other runs suggested, which other members may have lacked.", "r²SCAN+rVV10": 5.94, "HSE06": 6.12, "rev-vdW-DF2": 5.51}, {"member": "TeO2 (P4_12_12)", "r²SCAN": -2.55, "HSE06": -2.84, "rev-vdW-DF2": -2.29}], "agreement": {"margin": 0.1, "all methods": {"on_each_member's_sign": {"agree": 11, "disagree": 0}, "on_each_pair's_order": {"agree": 48, "disagree": 0, "too_close_to_tell": 5}}, "r²SCAN+rVV10 against rev-vdW-DF2": {"on_each_member's_sign": {"agree": 10, "disagree": 0}, "on_each_pair's_order": {"agree": 41, "disagree": 0, "too_close_to_tell": 4}, "mean_difference": 0.197, "mean_absolute_difference_as_percent_of_the_mean_size": 6.8, "mean_absolute_difference_in_changes_between_members_as_percent_of_their_mean_size": 24.0}, "HSE06 against rev-vdW-DF2": {"on_each_member's_sign": {"agree": 9, "disagree": 0}, "on_each_pair's_order": {"agree": 32, "disagree": 0, "too_close_to_tell": 4}, "mean_difference": 0.16, "mean_absolute_difference_as_percent_of_the_mean_size": 12.0, "mean_absolute_difference_in_changes_between_members_as_percent_of_their_mean_size": 25.7}}}]}